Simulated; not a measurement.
{"formula": "C15H20Cl2SiZr", "space_group": "P-1", "property": "band gap", "method": {"name": "HSE06, without phonons or spin–orbit coupling, but for the values that name the coupling", "program": "dft", "known_error": ""}, "notes": ["HSE06's band edges were sought on its k-mesh, at points where the ground state's bands lie at or near their edges, and where its own levels pointed to a narrower gap. So a place that symmetry doesn't fix is usually taken from those bands, and is only rough.", "Coordinates of k are in the reciprocal axes of the conventional cell."], "values": {"band_gap_eV": 3.84, "gap_type": "indirect", "valence_top_at": "zone-boundary point k = (0.5, 0, 0.5)", "conduction_bottom_at": "Γ", "least_direct_gap_eV": 3.89, "least_direct_gap_at": "near k = (−0.3, 0.08, 0.25)", "band_gap_with_spin_orbit_eV": 3.84}, "structure": {"cell": {"a": 7.726, "b": 9.766, "c": 12.232, "alpha": 73.42, "beta": 77.12, "gamma": 67.69}, "sites": [["Zr", "2i", 0.1575, 0.0292, 0.2489], ["Si", "2i", 0.251, 0.3336, 0.2536], ["C", "2i", 0.0056, 0.2853, 0.1289], ["C", "2i", 0.0327, 0.3086, 0.2328], ["C", "2i", 0.089, 0.7534, 0.6781], ["C", "2i", 0.1339, 0.7846, 0.8467], ["C", "2i", 0.1592, 0.2818, 0.8116], ["C", "2i", 0.1928, 0.8075, 0.7275], ["C", "2i", 0.2243, 0.4108, 0.381], ["C", "2i", 0.3563, 0.0193, 0.3858], ["C", "2i", 0.3703, 0.2456, 0.8116], ["C", "2i", 0.3512, 0.4348, 0.1161], ["C", "2i", 0.389, 0.1257, 0.2828], ["C", "2i", 0.4254, 0.3868, 0.7575], ["C", "2i", 0.4373, 0.8713, 0.364], ["C", "2i", 0.4814, 0.1179, 0.7522], ["C", "2i", 0.4849, 0.0391, 0.1978], ["H", "2i", 0.077, 0.3754, 0.8542], ["H", "2i", 0.0988, 0.7596, 0.5873], ["H", "2i", 0.0819, 0.3129, 0.0448], ["H", "2i", 0.1258, 0.3167, 0.7234], ["H", "2i", 0.1806, 0.8189, 0.9083], ["H", "2i", 0.1151, 0.1838, 0.8553], ["H", "2i", 0.1401, 0.5313, 0.3682], ["H", "2i", 0.1587, 0.3494, 0.4577], ["H", "2i", 0.2946, 0.862, 0.6817], ["H", "2i", 0.2726, 0.5567, 0.0988], ["H", "2i", 0.2802, 0.0472, 0.4667], ["H", "2i", 0.3637, 0.3981, 0.3975], ["H", "2i", 0.346, 0.4754, 0.8052], ["H", "2i", 0.3918, 0.4333, 0.6691], ["H", "2i", 0.3495, 0.3917, 0.0432], ["H", "2i", 0.3998, 0.2055, 0.9012], ["H", "2i", 0.4335, 0.7679, 0.4256], ["H", "2i", 0.4241, 0.6379, 0.2436], ["H", "2i", 0.4733, 0.9161, 0.8918], ["H", "2i", 0.4976, 0.4199, 0.1188], ["Cl", "2i", 0.0261, 0.8422, 0.3806], ["Cl", "2i", 0.2184, 0.9311, 0.077]], "relaxed_in": "r²SCAN+rVV10", "starting_structure": "a measured one from the Crystallography Open Database"}, "ground_state": {"method": "r²SCAN+rVV10", "program": "dft", "energy_above_hull_meV_per_atom": 93, "band_gap_eV": 3.07, "magnetic_order": "none"}, "notes_on_the_results": {"notes": ["Spin–orbit coupling doesn't change the gap in r²SCAN on this structure, and so is taken not to change HSE06's."]}, "run_times": {"this_property": ["HSE06 single point with band energies (78 atoms, 8 k-points, bands at 5 k-points): 41 s on 32 vCPUs (Intel Xeon).", "r²SCAN single point, 2 runs (78 atoms): 13 s (12 k-points) and 44 s (60 k-points) on 16 vCPUs (Intel Xeon).", "r²SCAN single point with band energies, 2 runs (78 atoms, 12 k-points): 35 s (bands at 44 k-points) and 38 s (bands at 65 k-points) on 16 vCPUs (Intel Xeon).", "r²SCAN+SOC single point with band energies (78 atoms, 12 k-points, with a search for the band edges over many further k-points): 43 s on 16 vCPUs (Intel Xeon).", "Together these used 68 vCPU-minutes.", "Of these, the runs added for a study of the band edges with spin–orbit coupling (methods run: r²SCAN, r²SCAN+SOC) used 46 vCPU-minutes.", "A calculation may also rest on runs that weren't added for it."]}}